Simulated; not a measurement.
{"title": "Later ligand exchange, on amorphous SiO₂ with 4.1 OH per nm²: first BMe₃ binds at O–H and loses Me as CH₄; and in this step the grafted group loses Me as CH₄ to another O–H", "sort": "later ligand exchange", "process": "Steps of this sort occur in a precursor's half-cycle of atomic layer deposition. These molecules and this surface are one of many combinations that were calculated for comparison, and need not be a working process.", "equation": "O–H* + O–BMe₂* → (O)₂BMe* + CH₄", "notation": "A star marks what is bound to the surface. The atoms before a grafted atom count the surface's hydrogens that its ligands have taken, and it may be bonded to more. Me is methyl.", "surface": "amorphous SiO₂ with 4.1 OH per nm², carrying the product of O–H* + BMe₃ → O–BMe₂* + CH₄. Its B atom is bonded to one O of the face's own", "molecules": ["BMe₃, trimethylborane", "CH₄, methane"], "series": [{"series": "on amorphous SiO₂ with 4.1 OH per nm²: first MMe₃ binds at O–H and loses Me as CH₄; and in this step the grafted group loses Me as CH₄ to another O–H", "what_changes": "the central atom M", "here": "B"}, {"series": "on amorphous SiO₂ with 4.1 OH per nm²: first BL₃ binds at O–H and loses L as HL; and in this step the grafted group loses L as HL to another O–H", "what_changes": "the ligand L", "here": "Me"}], "method": {"slab": "The slab was cut from a glass that the learned potential PET-MAD-S 1.6 quenched from the melt, and that r²SCAN+rVV10 relaxed to zero stress. Its lower part is held, and the cut bonds there are capped with H or OH. That potential chose which silanols to condense, and annealed the top, and r²SCAN+rVV10 then chose among several forms. This is one patch of 1.5 nm² of one glass, whose sites differ from each other and from other patches'. It has strained small rings, and hollows about 5 Å deep. The first exchange was kept to silanols with another Si's within 3.2 Å, so that a second is in reach. For this record DFT relaxed all but the 34 held atoms of the slab's 109 (BSi₂₉C₂H₁₇O₆₀), in a periodic cell of 12.05 by 12.04 Å at 91° (1.45 nm²) that is 25 Å high. Any DFT that went into making the slab beforehand, as for its lattice constants, was done in our DFT code, another plane-wave PAW code.", "dft": "Plane-wave PAW DFT in VASP 6.6.1, with a cutoff of 500 eV, the Γ point alone, Gaussian smearing of 0.01 eV and a dipole correction. Each gas is one molecule in a box, at the same cutoff. The PAW datasets are VASP's B_GW, C_GW_new, H_GW, O_GW_new and Si, whose projectors are applied in real space on slabs. Structures were converged on r²SCAN+rVV10's own forces, to 0.03 eV/Å unless a doubt says otherwise, by our optimiser, in which a learned potential only chooses the next point. Each energy is then a single point from a fresh start, with its total moment held at a whole number. Where a closed shell on a slab had orbitals that polarise easily, or a narrow gap, a start with opposed moments was tried too, and a triplet if that won, if the gap was narrow or, in r²SCAN+rVV10, if one atom had filled and empty levels close together. A molecule with a small gap was tried at other total moments. Other methods began from r²SCAN+rVV10's moments, and on a slab kept an open shell's total. The lowest state is given, and that search can miss a lower one. The values in HSE06-D3(BJ), rev-vdW-DF2 and RPBE are such single points on r²SCAN+rVV10's structures, and not those methods' own minima or saddles. RPBE has no dispersion term, so can put a state that dispersion binds, as it does a large adsorbed molecule, far too high. Short launches in RPBE start each run, seed its spins, and print the charges of r²SCAN+rVV10's orbitals, which they then hold still. Their energies and forces, of which VASP can warn, aren't used.", "search": "Paths were searched with the potential PET-MAD (PET-MAD-S 1.6, learned from r²SCAN without spin), with D3(BJ) added. From 10 choices of reacting atoms it relaxed 208 poses with the bonds half made, tried to climb from 32 of them to saddles, and drove the bonds from 20 other starts, and found 51 paths, repeats included. The choices were of these sorts: at an OH bonded to one Si, with that group's own hydrogen; at an OH bonded to one Si, with the proton of a neighbour, an OH bonded to one Si. A second learned potential made 176 further searches for saddles. 6 of the lowest paths were then tried in DFT. The record gives one that runs downhill from the gas if there is one, and otherwise the lowest, preferring those without side reactions. Each saddle has a negative curvature in DFT, and was followed down on both sides. A lower path, or another reaction altogether, may exist.", "clusters": "A value “on a cluster” is the slab's in HSE06-D3(BJ), plus the named method's less HSE06-D3(BJ)'s on C2H11BO2Si, which is cut from each structure around the reacting atoms, with H on its 4 cut bonds. A gas is its own cluster. Those runs are PySCF's, all-electron and scalar-relativistic (X2C), with density fitting and no counterpoise correction. The functionals are in x2c-TZVPPall with added diffuse functions, and the VV10 and rVV10 terms are evaluated on densities that were converged without them. CCSD(T) is on restricted Hartree–Fock orbitals in x2c-TZVPPall, with a frozen core, and without the empty natural orbitals that MP2 and HSE06 hardly fill. MP2 adds those orbitals and the step to x2c-QZVPPall with diffuse functions, without extrapolating. Whatever the cluster leaves out, such as most of a molecule's binding by dispersion, stays the hybrid's. As a test of the cut, the change from r²SCAN+rVV10 to HSE06-D3(BJ) in the barrier differs by 0.00 eV between cluster and slab, or 0% of that value. In six other cases, ωB97M-V's values on a cluster lay a mean 0.07 eV (6%) from its values on the whole slab in our DFT code, mostly binding more, and 0.19 eV (25%) for one adsorption.", "zero_point_terms": "They are harmonic, from the vibrations of 13 atoms at and around the reacting bonds, with all the others held. Each is for r²SCAN+rVV10's own states, and needn't suit a method whose value is between others. DFT's are from central differences of 0.03 Å, which soften the turning of an X–H, so that a free H₂'s or HF's reads up to about 200i cm⁻¹. "}, "known_errors": ["This sort of step missed our check against measurements. Against 4 measured apparent activation energies, of silanes with silica's OH and of water with Al–CH₃, with zero-point terms added, r²SCAN+rVV10 was off by 0.27 eV on average (31% of their mean size), and too low in 2. On the same structures the error was 0.26 eV (30%) in HSE06-D3(BJ), 0.28 eV (33%) in rev-vdW-DF2, 0.48 eV (56%) in RPBE. Of 5 differences over 0.3 eV between those cases, r²SCAN+rVV10 had the right sign in 3, and was off by 0.45 eV (55%) on average. One reference was measured in supercritical CO₂, and one is our slope through two measured rates. No barrier of a metal precursor, or on a nitride, was checked. As a rough test of energies, one molecule's ligand exchanges in r²SCAN+rVV10 released this share of a whole cycle's measured heat, which includes the film's condensation: 72% for Al₂O₃. These checks, and any counts of repeated searches, are from calculations in our DFT code, another code. On our DFT code's structures for 81 cases, VASP's barriers and energies differed from that code's by a mean 0.016 eV in r²SCAN+rVV10 (1.4% of their mean size), by 0.009 eV or less in HSE06-D3(BJ) and RPBE (under 1%), and by 0.031 eV in rev-vdW-DF2 (3%). In the 38 quickest of 64 cases that were repeated whole, r²SCAN+rVV10's values differed by a median 0.013 eV (1%). But three of those searches ended with another path or site, and had values up to fourfold, or 1.5 eV, apart.", "In 97 random steps of this kind, searched with one potential, a second search with twice the tries found a path more than 0.1 eV lower, or one with no barrier, in 16, where barriers averaged 0.9 eV. Three slower ones hadn't ended, and neither search can find a mechanism that wasn't among its routes.", "In our DFT code, a finer k-mesh moved barriers and reaction energies by under 0.01 eV on average (under 1%), and by 0.17 eV at most.", "Energies are electronic ones, extrapolated to no smearing, with no zero-point, thermal or entropy terms and no spin–orbit coupling. They hold for this slab and coverage, and the slab's size wasn't varied for this case."], "reacting_bonds": {"site_and_mechanism": "at an OH bonded to one Si, with that group's own hydrogen", "bonds_to_form": ["H97–C106", "B101–O96"], "bonds_to_break": ["O96–H97", "B101–C106"]}, "outcome": "One saddle was found on the path.", "values": [{"quantity": "barrier", "definition": "The energy of the saddle less that of the surface before the step. The path itself starts 0.10 eV above the latter, and no barrier between those two was calculated.", "eV": {"r²SCAN+rVV10": 1.54, "CCSD(T) on a cluster": 1.77, "HSE06-D3(BJ)": 1.65, "rev-vdW-DF2": 1.5, "RPBE": 1.67, "ωB97M-V on a cluster": 1.75}, "agreement": "The slab's 3 methods with dispersion span 0.15 eV, or 10% of r²SCAN+rVV10's value.", "zero_point_term_to_add_eV": {"r²SCAN+rVV10": -0.09}}, {"quantity": "reverse barrier", "definition": "The energy of the saddle less that of the path's end.", "eV": {"r²SCAN+rVV10": 2.55, "CCSD(T) on a cluster": 2.81, "HSE06-D3(BJ)": 2.6, "rev-vdW-DF2": 2.47, "RPBE": 2.67, "ωB97M-V on a cluster": 2.75}, "agreement": "The slab's 3 methods with dispersion span 0.13 eV, or 5% of r²SCAN+rVV10's value.", "zero_point_term_to_add_eV": {"r²SCAN+rVV10": -0.07}}, {"quantity": "reaction energy", "definition": "The energy of the products apart less that of the surface before the step. It's negative where the step releases energy. The surface after was relaxed from this path's end, and may not be in its lowest form.", "eV": {"r²SCAN+rVV10": -0.86, "CCSD(T) on a cluster": -0.9, "HSE06-D3(BJ)": -0.81, "rev-vdW-DF2": -0.85, "RPBE": -1.09, "ωB97M-V on a cluster": -0.86}, "agreement": "The slab's 3 methods with dispersion agree on the sign, and span 0.05 eV, or 6% of r²SCAN+rVV10's value. RPBE, without dispersion, has the same sign as r²SCAN+rVV10.", "zero_point_term_to_add_eV": {"r²SCAN+rVV10": -0.05}}, {"quantity": "reaction energy before anything leaves", "definition": "The energy of the path's end less that of the surface before the step.", "eV": {"r²SCAN+rVV10": -1.01, "CCSD(T) on a cluster": -1.04, "HSE06-D3(BJ)": -0.95, "rev-vdW-DF2": -0.98, "RPBE": -1.0, "ωB97M-V on a cluster": -1.0}, "agreement": "The slab's 3 methods with dispersion agree on the sign, and span 0.06 eV, or 6% of r²SCAN+rVV10's value. RPBE, without dispersion, has the same sign as r²SCAN+rVV10.", "zero_point_term_to_add_eV": {"r²SCAN+rVV10": -0.02}}, {"quantity": "desorption energy of what leaves", "definition": "The energy of the products apart less that of the path's end. It includes the surface's relaxation afterwards, and no barrier to it was searched for.", "eV": {"r²SCAN+rVV10": 0.15, "CCSD(T) on a cluster": 0.14, "HSE06-D3(BJ)": 0.14, "rev-vdW-DF2": 0.13, "RPBE": -0.09, "ωB97M-V on a cluster": 0.15}, "agreement": "The slab's 3 methods with dispersion agree on the sign, and span 0.02 eV, or 13% of r²SCAN+rVV10's value. RPBE, without dispersion, has the opposite sign to r²SCAN+rVV10.", "zero_point_term_to_add_eV": {"r²SCAN+rVV10": -0.02}}], "rate_constants": {"about": "log₁₀ of rates in s⁻¹ over one saddle at one site, by harmonic transition-state theory. Each takes its method's energies, and r²SCAN+rVV10's quantum vibrations of the atoms that the zero-point terms cover, with those under 50 cm⁻¹ raised to that. The spread is that of the methods with dispersion. It isn't the whole error, since tunnelling, other paths, anharmonic motion and the other atoms' entropy are left out. None is given where a barrier is too low for the theory, or from a molecule that the method binds by under 3kT. They haven't been checked against measurements, and aren't rates of growth or etching.", "tables": [{"of": "From the surface before the step over the saddle.", "rates": [{"celsius": 100, "log10_per_second": {"r²SCAN+rVV10": -7.7, "CCSD(T) on a cluster": -10.8, "HSE06-D3(BJ)": -9.2, "rev-vdW-DF2": -7.1, "RPBE": -9.4, "ωB97M-V on a cluster": -10.5}, "spread_in_decades": 3.7}, {"celsius": 200, "log10_per_second": {"r²SCAN+rVV10": -3.6, "CCSD(T) on a cluster": -6.0, "HSE06-D3(BJ)": -4.7, "rev-vdW-DF2": -3.1, "RPBE": -5.0, "ωB97M-V on a cluster": -5.8}, "spread_in_decades": 2.9}, {"celsius": 300, "log10_per_second": {"r²SCAN+rVV10": -0.9, "CCSD(T) on a cluster": -2.9, "HSE06-D3(BJ)": -1.8, "rev-vdW-DF2": -0.5, "RPBE": -2.0, "ωB97M-V on a cluster": -2.7}, "spread_in_decades": 2.4}, {"celsius": 400, "log10_per_second": {"r²SCAN+rVV10": 1.0, "CCSD(T) on a cluster": -0.7, "HSE06-D3(BJ)": 0.2, "rev-vdW-DF2": 1.3, "RPBE": 0.0, "ωB97M-V on a cluster": -0.6}, "spread_in_decades": 2.0}]}, {"of": "Backwards from the path's end over the saddle. The molecule can desorb instead, so this doesn't rank gases by how readily they react.", "rates": [{"celsius": 100, "log10_per_second": {"r²SCAN+rVV10": -23.2, "CCSD(T) on a cluster": -26.7, "HSE06-D3(BJ)": -23.8, "rev-vdW-DF2": -22.1, "RPBE": null, "ωB97M-V on a cluster": -25.8}, "spread_in_decades": 4.6}]}]}, "notes": ["A separate search over sites and conformers found no product of this equation alone that lies more than 0.05 eV below this path's.", "HSE06-D3(BJ)'s exact exchange is on VASP's coarser grid (PRECFOCK = Fast). "], "states": {"about": "All of these are r²SCAN+rVV10's, unless a key names another method. An atom's number is its place in the cell, and a bonded neighbour is any atom within about 1.3 times the sum of the covalent radii, which at a saddle can be a mere contact. Energies count from the surface before the step, with any arriving gas far away. An imaginary wavenumber is from DFT's curvature along a direction that the optimiser's model gave, so its size is roughly a lower limit. Stiff vibrations are the harmonic ones above 1300 cm⁻¹, of the atoms around the reacting bonds alone. A slab's gap and edges are those of the whole thin slab at its k-points, surface states and underside included, so they aren't the material's own. Where a molecule has no bound empty level, its LUMO is a state of its box. The dipole is the whole cell's, and is positive where its positive end is on top. Bader's charges are from VASP's smooth valence density, in basins that critic2 found, and in tests lay up to 0.23 e from those of our DFT code (about 6% of Si's, and 10% of H's). ", "in_order": [{"state": "the surface before the step", "is": "a minimum", "energy_eV": 0.0, "lengths_Å": {"H97–C106": 4.29, "B101–O96": 3.8, "O96–H97": 0.97, "B101–C106": 1.56}, "bonded_neighbours_Å": {"O96": "H97 0.97, Si72 1.63", "H97": "O96 0.97", "B101": "O100 1.38, C106 1.56, C102 1.57", "C106": "H108 1.09, H107 1.09, H109 1.10, B101 1.56"}, "bader_charges_e": {"O96": -1.47, "H97": 0.67, "B101": 2.12, "C106": -0.76}, "gap_eV": {"r²SCAN+rVV10": 6.19, "HSE06-D3(BJ)": 7.14}, "band_edges_from_the_vacuum_eV": {"r²SCAN+rVV10": {"highest_filled": -7.97, "lowest_empty": -1.78}, "HSE06-D3(BJ)": {"highest_filled": -8.73, "lowest_empty": -1.59}}, "dipole_e_Å": -0.4}, {"state": "the path's start", "is": "a minimum", "energy_eV": 0.1, "lengths_Å": {"H97–C106": 3.24, "B101–O96": 3.19, "O96–H97": 0.96, "B101–C106": 1.57}}, {"state": "the saddle", "is": "a saddle", "energy_eV": 1.54, "lengths_Å": {"H97–C106": 1.37, "B101–O96": 1.8, "O96–H97": 1.26, "B101–C106": 1.78}, "angles_deg": {"O96–H97–C106": 158, "B101–C106–H97": 54, "H97–O96–B101": 54, "C106–B101–O96": 93}, "imaginary_wavenumber_per_cm": 1178, "bonded_neighbours_Å": {"O96": "Si72 1.65, B101 1.80", "H97": "C106 1.37, B101 1.48", "B101": "O100 1.38, O96 1.80, H97 1.48, C102 1.56, C106 1.78", "C106": "H108 1.09, H109 1.09, H107 1.09, H97 1.37, B101 1.78"}, "bader_charges_e": {"O96": -1.47, "H97": 0.43, "B101": 2.17, "C106": -0.64}, "gap_eV": {"r²SCAN+rVV10": 6.02, "HSE06-D3(BJ)": 6.93}, "dipole_e_Å": -0.17}, {"state": "the path's end", "is": "a minimum", "energy_eV": -1.01, "lengths_Å": {"H97–C106": 1.09, "B101–O96": 1.39, "O96–H97": 2.91, "B101–C106": 3.39}, "bonded_neighbours_Å": {"O96": "B101 1.39, Si72 1.65", "H97": "C106 1.09", "B101": "O100 1.37, O96 1.39, C102 1.56", "C106": "H107 1.09, H108 1.09, H109 1.09, H97 1.09"}, "bader_charges_e": {"O96": -1.61, "H97": -0.01, "B101": 2.24, "C106": 0.05}, "gap_eV": {"r²SCAN+rVV10": 6.41, "HSE06-D3(BJ)": 7.54}, "dipole_e_Å": -0.48}, {"state": "the surface after the step", "is": "a minimum", "lengths_Å": {"B101–O96": 1.39}, "stiff_vibrations_per_cm": [1355, 1455, 1465, 3022, 3083, 3123], "bonded_neighbours_Å": {"O96": "B101 1.39, Si72 1.65", "B101": "O100 1.37, O96 1.39, C102 1.56"}, "bader_charges_e": {"O96": -1.61, "B101": 2.24}, "gap_eV": {"r²SCAN+rVV10": 6.42, "HSE06-D3(BJ)": 7.54}, "band_edges_from_the_vacuum_eV": {"r²SCAN+rVV10": {"highest_filled": -8.31, "lowest_empty": -1.89}, "HSE06-D3(BJ)": {"highest_filled": -9.25, "lowest_empty": -1.7}}, "dipole_e_Å": -0.5}, {"state": "the leaving gas", "is": "a molecule of CH₄", "lengths_Å": {"H97–C106": 1.09}, "bonded_neighbours_Å": {"H97": "C106 1.09", "C106": "H107 1.09, H97 1.09, H109 1.09, H108 1.09"}, "bader_charges_e": {"H97": 0.0, "C106": 0.08}, "homo_lumo_gap_eV": {"r²SCAN+rVV10": 9.68, "HSE06-D3(BJ)": 10.15}}]}, "structures": {"about": "Positions in Å of the reacting groups and the atoms that hold them, with the vacuum along +z. The slab is periodic in its plane, so two bonded atoms may be printed a cell apart. The minima and saddles are r²SCAN+rVV10's.", "the path's start": "Si72 8.18 6.61 14.74; O96 8.01 5.35 15.78; H97 7.57 5.66 16.59; O100 11.29 5.28 15.80; B101 10.89 5.05 17.09; C102 10.96 3.56 17.57; C106 10.42 6.21 18.04; H107 9.55 5.91 18.63; H108 10.21 7.16 17.55; H109 11.22 6.39 18.77", "the saddle": "Si72 8.27 6.55 14.72; O96 8.49 5.28 15.75; H97 8.79 5.79 16.86; O100 11.07 5.47 15.85; B101 10.03 5.02 16.64; C102 10.06 3.55 17.16; C106 9.58 6.18 17.91; H107 8.76 5.99 18.61; H108 9.64 7.24 17.66; H109 10.50 5.92 18.44", "the path's end": "Si72 8.31 6.44 14.69; O96 8.67 5.10 15.57; H97 8.83 6.91 17.84; O100 11.03 5.40 15.75; B101 9.89 4.76 16.15; C102 9.98 3.67 17.27; C106 9.70 7.43 18.22; H107 9.48 7.79 19.23; H108 9.92 8.28 17.57; H109 10.56 6.77 18.25"}, "run_times": ["search for the lowest product with the learned potential PET-MAD and D3(BJ), 2 runs (109 to 114 atoms): 782 to 1,004 s each on 16 vCPUs (AMD EPYC).", "first guesses at the step's saddles with the learned potential PET-MAD and D3(BJ), 2 runs (109 to 114 atoms): 309 to 736 s each on 16 vCPUs (AMD EPYC, Intel Xeon).", "relaxations with a learned potential, and not DFT, 2 runs (104 to 109 atoms): 21 to 39 s each on one shared H100.", "checks of the proposed structures with the learned potential PET-MAD and D3(BJ), 3 runs (109 to 114 atoms): 45 to 177 s each on 8 vCPUs (AMD EPYC, Intel Xeon).", "search for the step's paths with the learned potential PET-MAD and D3(BJ) (109 atoms): 2,668 s on 16 vCPUs (AMD EPYC).", "searches for saddles and their ends with a learned potential, and not DFT, 3 runs (109 atoms): 16 to 214 s each on one shared H100.", "single points of a molecule or a capped cluster in HSE06-D3(BJ), ωB97M-V, r²SCAN+rVV10, in a triple-zeta basis, in PySCF, 5 runs (5 to 17 atoms): 10 to 149 s each on 8 vCPUs (AMD EPYC, Intel Xeon).", "CCSD(T) of a molecule or a capped cluster in a triple-zeta basis, with MP2 in a quadruple-zeta one, in PySCF, 5 runs (5 to 17 atoms): 12 to 209 s each on 8 vCPUs (AMD EPYC, Intel Xeon)."]}